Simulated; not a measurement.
{"formula": "BaGeSi3O9", "space_group": "P-6c2", "property": "surface energy and band edges", "of": {"face": "(1 0 -1 1)", "terminations": ["O, with O at 0.25 Å and O at 0.37 Å beneath it as cut", "BaO2, with O at 0.15 Å beneath it as cut"]}, "method": {"name": "r²SCAN on a slab", "program": "dft"}, "notes": ["The slab's two sides differ, so its energy and stress are their means, and any pair of numbers is in the order of the terminations.", "The slab is bare and stoichiometric. A learned potential (PET-OMat) chose its cut.", "The remaining notes are on the crystal's structure and ground state.", "The gap in r²SCAN is typically 20 to 30% too narrow, by our tests."], "caution": "Some of these results are doubtful; see the notes after them.", "structure": {"cell": {"a": 6.599, "c": 9.572}, "sites": [["Ba", "2a", 0, 0, 0], ["Ge", "2c", "1/3", "2/3", 0], ["Si", "6k", 0.4529, 0.039, 0.25], ["O", "6k", 0.4075, 0.2635, 0.25], ["O", "12l", 0.1013, 0.4281, 0.1097]], "relaxed_in": "r²SCAN", "starting_structure": "a calculated one from the Materials Cloud three-dimensional crystals database, as copied in the data set Massive Atomic Diversity", "slab": {"atoms": 140, "thickness_A": 24.5, "surface_cell": {"a": 6.6, "b": 11.63, "gamma": 73.5}}}, "values": {"mean_surface_energy_J_per_m2": null, "ionisation_energy_eV": null, "electron_affinity_eV": null}, "ground_state": {"method": "r²SCAN", "program": "dft", "energy_above_hull_meV_per_atom": 0, "magnetic_order": "none"}, "notes_on_the_results": {"notes": ["As cut, the slab has an electric field inside, from a polar cut or from charge that passes between its sides, and it wasn't relaxed. Another termination of this face needn't have one. Such a field tilts a slab's levels, and makes its energy depend on its thickness. So its figures are unreliable, and none is given as a value.", "The cut breaks 5.4 Ba–O (2.76 Å), 4.1 Si–O (1.61 to 1.65 Å) and 2.7 Ge–O (1.87 Å) bonds per nm², besides 6.8 Ba–O (3.36 Å) contacts, for the two new faces together."], "on_the_method": {"known_error": "None applies, since it gives no value."}}, "run_times": {"this_property": ["The learned potential PET-OMat, first guess at the structure, which DFT may not use (28 atoms): 11 s on 4 vCPUs (AMD EPYC).", "The learned potential PET-OMat, screening and relaxations of candidate slabs, 8 runs: from 13 s (at most 128 atoms) to 11 min (at most 200 atoms, 4 faces) on 16 vCPUs, summing to 50 min.", "r²SCAN single point, 18 runs: from 16 s (28 atoms, 44 k-points) to 20 min (224 atoms, 20 k-points, cell with vacuum) on 16 vCPUs (AMD EPYC), summing to 68 min.", "r²SCAN single point, 4 runs: from 25 s (28 atoms, 56 k-points) to 58 s (56 atoms, 24 k-points) on 4 vCPUs, summing to 2.5 min.", "r²SCAN relaxation in a fixed cell, 3 runs (cell with vacuum): from 94 s (112 atoms, 4 k-points, 9 steps) to 3.7 min (112 atoms, 6 k-points, 14 steps) on 16 vCPUs (AMD EPYC), summing to 8.8 min.", "r²SCAN single point with band energies (168 atoms, 6 k-points, bands at 12 k-points, cell with vacuum): 5.0 min on 16 vCPUs (AMD EPYC).", "r²SCAN single point with band energies, 2 runs (28 atoms, bands at 1 k-point): 17 s (18 k-points) and 21 s (48 k-points) on 4 vCPUs (AMD EPYC).", "HSE06 single point with band energies (28 atoms, 18 k-points, bands at 1 k-point): 31 s on 16 vCPUs (AMD EPYC).", "HSE06 single point (112 atoms, 4 k-points, cell with vacuum): 1.8 h on 32 vCPUs (AMD EPYC).", "Together these used 92 vCPU-hours.", "These runs were for 6 cuts of its faces together."]}}